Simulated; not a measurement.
{"formula": "NbO2F", "space_group": "Amm2", "property": "refractive index and optical absorption", "method": {"name": "r²SCAN by independent particles, moved to HSE06's gap, without excitons, local fields, phonons or spin–orbit coupling", "program": "dft", "known_error": "In our tests on 54 crystals with direct gaps over 1.2 eV, it missed the refractive index measured below the gap by 3% on average, while Abbe numbers were about a quarter too high, and absorption near the edge was often only half the measured."}, "notes": ["The onsets share the error of HSE06's gap. In our tests on 25 oxides of early transition metals to which it gave 2 to 4 eV, HSE06 missed the measured gap, mostly an edge of absorption, by 0.4 eV on average, and was usually too wide.", "The remaining notes are on the crystal's structure and ground state.", "The gap in r²SCAN is typically 20 to 30% too narrow, by our tests."], "structure": {"cell": {"a": 3.932, "b": 7.661, "c": 8.027}, "sites": [["Nb", "2a", 0, 0, 0], ["Nb", "2a", 0, 0, 0.4742], ["O", "2a", 0, 0, 0.2242], ["O", "2b", 0.5, 0, 0.4815], ["O", "4d", 0, 0.2449, 0.9686], ["F", "2a", 0, 0, 0.7271], ["F", "2b", 0.5, 0, 0.9612]], "relaxed_in": "r²SCAN", "starting_structure": "a calculated one from the Materials Project"}, "values": {"refractive_index_at_long_wavelengths": 2.06, "electronic_permittivity": 4.26, "refractive_index_at_589_nm": 2.16, "refractive_index_at_589_nm_by_polarisation": {"along a": 2.12, "along b": 2.38, "along c": 1.96}, "birefringence_at_long_wavelengths": 0.357, "birefringence_at_589_nm": 0.425, "abbe_number": 14, "onset_of_direct_absorption_at_1_per_μm_eV": 3.76, "onset_above_band_gap_eV": 0.59, "onset_of_direct_absorption_at_10_per_μm_eV": 3.83, "direct_absorption_at_589_nm_per_μm": 0, "efficiency_of_an_ideal_solar_cell_0.5_μm_thick_by_direct_absorption_percent": 0.4}, "ground_state": {"method": "r²SCAN", "program": "dft", "energy_above_hull_meV_per_atom": 110, "magnetic_order": "none"}, "notes_on_the_results": {"notes": ["Every transition is moved up by 0.94 eV, which makes the least direct gap 3.57 eV, as in HSE06. The band gap in HSE06 is 3.17 eV, and without phonons nothing is absorbed between the two.", "The transition across r²SCAN's least direct gap, at Γ, is weak: its Kane energy 2|p|²/m is 0.16 eV, as a mean over polarisations (0.47 along a, 0.00 along b and 0.00 along c). The first transition at that point whose mean Kane energy is 1 eV or more lies 0.24 eV higher.", "Some polarisation reaches 1 per μm at 3.71 eV, and at 4.01 eV all of them do, a spread of 0.29 eV. By axis, it is first reached at 3.71 eV along a, 3.78 eV along b and 4.01 eV along c.", "Up to 11 eV, the mean ε₂, smoothed by 0.1 eV, has peaks of 6.0 at 5.3 eV and 3.9 at 10.3 eV.", "Sunlight (AM1.5G) offers 1.2 mA/cm² above the band gap of 3.17 eV, of which a film 500 nm thick on a mirror, with no reflection at its front, absorbs 0.2 by direct transitions. With only the radiative loss of a perfect absorber with that gap, a film's efficiency would be 0.4%. With so indirect a gap a real film also absorbs with a phonon's help, as silicon does, and could be far more efficient.", "The remaining notes are on the crystal's structure and ground state.", "The crystal lies 110 meV per atom above another structure of this formula, one from our own calculations in space group P3_121."]}, "run_times": {"this_property": ["HSE06 single point with band energies (8 atoms, 90 k-points, bands at 4 k-points): 10 s on 16 vCPUs (Intel Xeon).", "r²SCAN single point with independent-particle optics (8 atoms, 128 k-points, 68 bands, k·p interpolation between the k-points): 34 s on 4 vCPUs (Intel Xeon).", "r²SCAN single point with independent-particle optics (8 atoms, 128 k-points, 1 k-point for the optics, 24 empty bands): 16 s on 4 vCPUs (Intel Xeon).", "Together these used 6.0 vCPU-minutes."]}}